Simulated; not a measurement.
{"title": "H• breaking the Si–Ge back bond of (*Ge)(*GeF)(*Si)SiF, from the Si side, on Si₀.₅Ge₀.₅(100)-(2×1), with one F on each dimer atom, at site 2", "sort": "a radical's attack on a back bond", "process": "chemical etching, by neutral molecules or atoms in a vacuum, with no ions, light or solvent", "equation": "(*Ge)(*GeF)(*Si)SiF + H(g) → (*GeF)(*Si)SiHF + *Ge•", "notation": "A star marks an atom that is bound to the rest of the solid, a dot a dangling bond, and (g) one molecule or atom in the gas.", "surface": "Si₀.₅Ge₀.₅(100)-(2×1), with one F on each dimer atom. It was made from the H-ended face, with F in place of each H.", "molecules": ["H, hydrogen atom"], "series": [{"series": "A radical breaks one of a surface atom's bonds (the surface: Si₀.₅Ge₀.₅(100)-(2×1), with one F on each dimer atom; the site: 2; the bond: to *Ge (a back bond); the atom's end groups: F; the atom's bonds to the solid: 3; the atom that the radical attacks: the reacting one)", "what_changes": "the etchant", "here": "H"}, {"series": "A radical breaks one of a surface atom's bonds (the etchant: H; the surface: Si₀.₅Ge₀.₅(100)-(2×1), with one F on each dimer atom; the site: 2; the atom's end groups: F; the atom's bonds to the solid: 3; the atom that the radical attacks: the reacting one; the kind of bond: one to the solid)", "what_changes": "the bond", "here": "to *Ge (a back bond)"}, {"series": "A radical breaks one of a surface atom's bonds (the etchant: H; the atom's end groups: F; the atom's bonds to the solid: 3; the atom that the radical attacks: the reacting one; the kind of bond: one to the solid)", "what_changes": "the surface and its site, and where an atom has unlike bonds the one that breaks", "here": "Si₀.₅Ge₀.₅(100)-(2×1), with one F on each dimer atom; site 2; (*Ge)(*GeF)(*Si)SiF; bond to *Ge (a back bond)"}, {"series": "A radical breaks one of a surface atom's bonds (the etchant: H; the surface: Si₀.₅Ge₀.₅(100)-(2×1), with one F on each dimer atom; the site: 2; the atom's end groups at first: F; the atom that the radical attacks: the reacting one; the kind of bond: one to the solid; the earlier steps' gas: F₂)", "what_changes": "the number of earlier steps on that atom, and where an atom has unlike bonds the one that breaks", "here": "0, (*Ge)(*GeF)(*Si)SiF, bond to *Ge (a back bond)"}, {"series": "A radical breaks one of a surface atom's bonds (the etchant: H; the surface: Si₀.₅Ge₀.₅(100)-(2×1), with one X on each dimer atom; the site: atom 49, (*Ge)(*GeX)(*Si)SiX; the bond: to *Ge (a back bond); the atom's end groups: X; the atom's bonds to the solid: 3; the atom that the radical attacks: the reacting one)", "what_changes": "the halogen X", "here": "F"}], "method": {"slab": "The slab was cut from the bulk crystal, with 7 atomic layers and an H-capped back. The lowest 2 layers and their H are held. For this record DFT relaxed all but the 32 held atoms of the slab's 80 (Ge₂₈Si₂₈H₁₆F₈), in a periodic cell of 11.07 by 11.07 Å at 90° (1.22 nm²) that is 25 Å high. The cell's sides and the held atoms' places were set beforehand, with our DFT code, another plane-wave PAW code.", "dft": "Plane-wave PAW DFT in VASP 6.6.1, with a cutoff of 500 eV, a 2×2 mesh of k-points shifted from Γ by 0.5 and 0.5 of a step, Gaussian smearing of 0.01 eV and a dipole correction. Each gas is one molecule in a box, at the same cutoff. The PAW datasets are VASP's F_GW_new, Ge_GW, Ge_d, H_GW and Si, whose projectors are applied in real space on slabs. Of an element's two, the one with the d shell as valence is for its atoms in the bonds that the search named, those that leave, those bound to N, O or F before the step, and a gas's. Structures were converged on r²SCAN+rVV10's own forces, to 0.03 eV/Å unless a doubt says otherwise, by our optimiser, in which a learned potential only chooses the next point. Each energy is then a single point from a fresh start, with its total moment held at a whole number. Where a closed shell on a slab had orbitals that polarise easily, or a narrow gap, a start with opposed moments was tried too, and a triplet if that won, if the gap was narrow or, in r²SCAN+rVV10, if one atom had filled and empty levels close together. A molecule with a small gap was tried at other total moments. Other methods began from r²SCAN+rVV10's moments, and on a slab kept an open shell's total. The lowest state is given, and that search can miss a lower one. The values in HSE06-D3(BJ), rev-vdW-DF2 and RPBE are such single points on r²SCAN+rVV10's structures, and not those methods' own minima or saddles. RPBE has no dispersion term, so can put a state that dispersion binds, as it does a large adsorbed molecule, far too high. Short launches in RPBE start each run, seed its spins, and print the charges of r²SCAN+rVV10's orbitals, which they then hold still. Their energies and forces, of which VASP can warn, aren't used. HSE06's exact exchange is on VASP's coarser grid (PRECFOCK = Fast), which by an estimate puts about 1% of such cases off by 0.02 to 0.05 eV, or over 10% of a small value.", "search": "Paths were searched with the potential PET-MAD (PET-MAD-S 1.6, learned from r²SCAN without spin), with D3(BJ) added. From 1 choice of reacting atoms it relaxed 80 poses with the bonds half made, tried to climb from 2 of them to saddles, and drove the bonds from 26 other starts, and found 2 paths, repeats included. The lowest paths, if any, were then tried in DFT. A lower path, or another reaction altogether, may exist. Any barrier between the gas and the path's start wasn't searched for in DFT. Beside those counts, a second search from 22 new starts, with another learned potential, offered DFT no further path. Paths that begin after some other reaction were refused. That was so for 18 of the first search's tries, so another reaction may come first. The lowest product was also sought by a second search, from new starts. Products with no other broken bond were also sought from every side of the bond. The searches for paths gave DFT none of this step. In a further try DFT led the etchant to the bond along 5 open lines, which PET-MAD had helped to choose. On a line, one of the etchant's atoms was held near points 0.2 Å apart while the rest relaxed roughly, and was then let go. Saddles were sought freely from the humps of any line that ended as asked. Of 5 starts, 3 gave the step's new bonds with no other change, and 2 took the etchant to another atom or bond. The path that is given came from that try.", "clusters": "A value “on a cluster” is the slab's in HSE06-D3(BJ), plus the named method's less HSE06-D3(BJ)'s on H16FGe6Si3, which is cut from each structure around the reacting atoms, with H on its 15 cut bonds. A gas is its own cluster. Those runs are PySCF's, all-electron and scalar-relativistic (X2C), with density fitting and no counterpoise correction. The functionals are in x2c-TZVPPall with added diffuse functions, and the VV10 and rVV10 terms are evaluated on densities that were converged without them. Whatever the cluster leaves out, such as most of a molecule's binding by dispersion, stays the hybrid's. As a test of the cut, the change from r²SCAN+rVV10 to HSE06-D3(BJ) in the reaction energy differs by 0.06 eV between cluster and slab, or 4% of that value. In six steps of deposition, ωB97M-V's values on a cluster lay a mean 0.07 eV (6%) from its values on the whole slab in our DFT code, mostly binding more, and 0.19 eV (25%) for one adsorption.", "zero_point_terms": "They are harmonic, from the vibrations of 9 atoms at and around the reacting bonds, with all the others held. DFT's are from central differences of 0.03 Å, which soften the turning of an X–H, so that a free H₂'s or HF's reads up to about 200i cm⁻¹. "}, "known_errors": ["For five abstractions of H from silanes and germane by H or Br atoms in the gas, whose measured activation energies are 0.03 to 0.22 eV, r²SCAN+rVV10 and HSE06-D3(BJ) gave no barrier, and CCSD(T) on r²SCAN+rVV10's paths was 67% too low, so all missed our mark. The highest step of one atom's removal didn't predict the measured activation energies of eight whole etches of Si and SiO₂, and missed our mark. Three of those, all by halogens or their atoms, had a stage for which no path to a stable product was found, and the other five were off by 0.8 eV on average (about 80%). These checks, and any counts of repeated searches, are from calculations in our DFT code, another code. The quickest 26 of 28 steps that were searched afresh in both codes had the same sort of outcome, though in one a search found only a part of the path. Their r²SCAN+rVV10 barriers and other energies differed by a mean 0.018 eV (under 2%), and by at most 0.05 eV but for two reaction energies (0.13 and 0.28 eV), whose searches probably found different products. The other 2 weren't compared.", "In a random 44 steps with a whole barrier, a harder search from another seed moved that by a mean 0.04 eV (3%), and lowered no highest saddle by over 0.05 eV, but in two it found only a barrier 0.3 or 0.5 eV (5 or 48%) higher. Of eight with a partial or stray path, it lowered one by 1.05 eV (75% of those barriers' mean). Of 11 with no barrier, it gave a saddle in one. ", "Energies are electronic ones, extrapolated to no smearing, with no zero-point, thermal or entropy terms and no spin–orbit coupling. They hold for this slab and coverage, and the slab's size wasn't varied for this case."], "doubts": ["Semilocal DFT spreads an unpaired electron too widely, which usually lowers a radical's barriers, and can remove them.", "The alloy is one random arrangement, with each layer half Ge and every dimer Si–Ge, whereas Ge gathers at a real face."], "reacting_bonds": {"mechanism_searched": "The radical binds to the reacting Si atom, and the bond parts. An attack on the bond's other atom is another step.", "site_and_mechanism": "directly", "bonds_to_form": ["Si49–H81"], "bonds_to_break": ["Si49–Ge41"]}, "outcome": "No barrier was found along this path. DFT followed it to the reacted state. It starts 0.07 eV below the reactants apart, with the gas's nearest atom 2.9 Å from one of the surface's. The etchant was led in along one line, and was let go 2.0 Å from the atom at which it was aimed. From any point to a later one the energy rose by no more than 0.02 eV. A free etchant may well be drawn to another atom first.", "values": [{"quantity": "barrier from the path's start to its end", "definition": "No saddle was found, in r²SCAN+rVV10. The other methods didn't test that.", "eV": {"r²SCAN+rVV10": 0.0}}, {"quantity": "reaction energy", "definition": "The energy of the path's end less that of the reactants apart. It's negative where the step releases energy. The product is the minimum in which this path ends, and may not be the lowest.", "eV": {"r²SCAN+rVV10": -1.29, "HSE06-D3(BJ)": -1.13, "rev-vdW-DF2": -1.38, "RPBE": -1.1, "ωB97M-V on a cluster": -1.25}, "agreement": "The slab's 3 methods with dispersion agree on the sign, and span 0.25 eV, or 19% of r²SCAN+rVV10's value. RPBE, without dispersion, has the same sign as r²SCAN+rVV10.", "zero_point_term_to_add_eV": {"r²SCAN+rVV10": 0.2}}], "notes": ["A separate search over sites and conformers found no product of this equation alone that lies more than 0.05 eV below this path's."], "states": {"about": "All of these are r²SCAN+rVV10's, unless a key names another method. An atom's number is its place in the cell, and a bonded neighbour is any atom within about 1.3 times the sum of the covalent radii, which at a saddle can be a mere contact. Energies count from the surface before the step, with any arriving gas far away. Stiff vibrations are the harmonic ones above 1300 cm⁻¹, of the atoms around the reacting bonds alone. An atom's moment is that within its Voronoi cell. A slab's gap and edges are those of the whole thin slab at its k-points, surface states and underside included, so they aren't the material's own. Those points omit Γ, so they can overstate even the slab's gap, and serve only to compare states. The dipole is the whole cell's, and is positive where its positive end is on top. Bader's charges are left out where their basins were doubtful, and on a slab with covalent bonds between like atoms, where their signs can mislead. Hirshfeld's are on another scale, and are usually several times smaller. ", "in_order": [{"state": "the surface before the step", "is": "a minimum", "lengths_Å": {"Si49–Ge41": 2.39}, "bonded_neighbours_Å": {"Ge41": "Si49 2.39, Ge56 2.44, Ge33 2.44, Ge36 2.45", "Si49": "F73 1.59, Si42 2.35, Ge41 2.39, Ge52 2.47"}, "hirshfeld_charges_e": {"Ge41": -0.01, "Si49": 0.22}, "gap_eV": {"r²SCAN+rVV10": 1.41, "HSE06-D3(BJ)": 1.82}, "band_edges_from_the_vacuum_eV": {"r²SCAN+rVV10": {"highest_filled": -7.05, "lowest_empty": -5.64}, "HSE06-D3(BJ)": {"highest_filled": -7.36, "lowest_empty": -5.54}}, "dipole_e_Å": -1.4}, {"state": "the arriving gas", "is": "an atom of H", "bonded_neighbours_Å": {"H81": "none"}, "hirshfeld_charges_e": {"H81": 0.0}, "moments_muB": {"molecule": 1.0, "H81": 1.0}}, {"state": "the path's start", "is": "no minimum, but the outer end of the line along which the etchant was led", "energy_eV": -0.07, "lengths_Å": {"Si49–H81": 4.03, "Si49–Ge41": 2.39}}, {"state": "the path's end", "is": "a minimum", "energy_eV": -1.29, "lengths_Å": {"Si49–H81": 1.48, "Si49–Ge41": 3.19}, "stiff_vibrations_per_cm": [2212], "bonded_neighbours_Å": {"Ge41": "Ge36 2.42, Ge33 2.43, Ge56 2.45", "Si49": "H81 1.48, F73 1.62, Si42 2.39, Ge52 2.44", "H81": "Si49 1.48"}, "hirshfeld_charges_e": {"Ge41": 0.02, "Si49": 0.25, "H81": -0.05}, "moments_muB": {"cell": 1.0, "Ge41": 0.45}, "gap_eV": {"r²SCAN+rVV10": 0.4, "HSE06-D3(BJ)": 0.74}, "dipole_e_Å": -1.35}]}, "structures": {"about": "Positions in Å of the reacting groups and the atoms that hold them, with the vacuum along +z. The minima and saddles are r²SCAN+rVV10's. The slab is periodic in its plane, so two bonded atoms may be printed a cell apart.", "the path's start": "Ge33 2.72 5.49 12.60; Ge36 5.53 2.78 12.41; Ge41 4.20 4.11 13.98; Si42 6.96 6.85 13.84; Si49 6.04 5.11 15.12; Ge52 7.76 3.33 15.12; Ge56 3.26 2.17 15.12; F73 5.72 5.54 16.62; H81 3.04 5.62 17.76", "the path's end": "Ge33 2.71 5.49 12.59; Ge36 5.54 2.79 12.39; Ge41 4.21 4.12 13.92; Si42 6.95 6.81 13.93; Si49 6.58 5.27 15.72; Ge52 7.82 3.23 15.16; Ge56 3.28 2.19 15.11; F73 7.65 5.76 16.82; H81 5.28 5.21 16.43"}, "run_times": ["search for the step's paths with the learned potential PET-MAD and D3(BJ), 2 runs (81 atoms): 181 to 2,626 s each on 16 vCPUs (AMD EPYC, Intel Xeon).", "starts for a second search with the learned potential PET-MAD and D3(BJ), 2 runs (81 atoms): 111 to 141 s each on 8 vCPUs (AMD EPYC).", "searches for saddles and their ends with a learned potential, and not DFT, 2 runs (81 atoms): 54 to 165 s each on one shared H100.", "search for the lowest product with the learned potential PET-MAD and D3(BJ) (81 atoms): 107 s on 16 vCPUs (Intel Xeon).", "single points of a molecule or a capped cluster in HSE06-D3(BJ), ωB97M-V, r²SCAN+rVV10, in a triple-zeta basis, in PySCF, 4 runs (25 to 29 atoms): 356 to 1,384 s each on 16 vCPUs (AMD EPYC, Intel Xeon).", "single points of a molecule or a capped cluster in HSE06-D3(BJ), ωB97M-V, r²SCAN+rVV10, in a triple-zeta basis, in PySCF (1 atoms): 7 s on 8 vCPUs (Intel Xeon).", "search for open lines to the bond with the learned potential PET-MAD and D3(BJ) (81 atoms): 198 s on 16 vCPUs (AMD EPYC).", "first guesses at the step's saddles with the learned potential PET-MAD and D3(BJ) (81 atoms): 138 s on 16 vCPUs (AMD EPYC).", "relaxations with a learned potential, and not DFT (81 atoms): 7 s on one shared H100.", "checks of the proposed structures with the learned potential PET-MAD and D3(BJ) (81 atoms): 16 s on 8 vCPUs (AMD EPYC).", "search for an intact product with the learned potential PET-MAD and D3(BJ) (81 atoms): 305 s on 16 vCPUs (AMD EPYC)."]}